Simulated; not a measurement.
{"formula": "HfZrCSe", "space_group": "P6_3mc", "property": "plasma frequency and Fermi velocity", "method": {"name": "r²SCAN", "program": "The DFT code and BoltzTraP2 26.3.1", "known_error": "In our tests on 28 metals, its plasma frequencies missed the measured ones by 13% in the median and were mostly too high, most of all in the magnets Fe and FeSn, at 1.7 and 2.6 times the measured."}, "notes": ["BoltzTraP2 interpolated the bands from 375 irreducible k-points. The sums over the Fermi surface are at 300 K, without spin–orbit coupling. The plasma frequency is Drude's, unscreened. All electrons are taken to have one mean free path λ, which isn't calculated. Correlations that make electrons heavier are left out."], "values": {"plasma_frequency_eV": 3.06, "rms_fermi_velocity_1e5_m_per_s": 5.98, "resistivity_times_mean_free_path_1e-16_ohm_m2": 34.4, "lowest_plasma_frequency_eV": 2.54, "highest_plasma_frequency_eV": 3.3, "resistivity_times_mean_free_path_along_best_axis_1e-16_ohm_m2": 29.0, "resistivity_times_mean_free_path_along_worst_axis_1e-16_ohm_m2": 54.7}, "structure": {"cell": {"a": 3.459, "c": 12.493}, "sites": [["Hf", "2b", "1/3", "2/3", 0], ["Zr", "2b", "1/3", "2/3", 0.3099], ["C", "2a", 0, 0, 0.4089], ["Se", "2b", "1/3", "2/3", 0.653]], "relaxed_in": "r²SCAN", "starting_structure": "a calculated one from the Open Quantum Materials Database"}, "ground_state": {"method": "r²SCAN", "program": "dft", "energy_above_hull_meV_per_atom": 0, "magnetic_order": "none"}, "notes_on_the_results": {"notes": ["The plasma frequency is 3.30 eV in the ab plane and 2.54 along c, with a root mean square of 3.06. On their own k-mesh, these sums have 0.16 states per eV and atom at the Fermi level.", "The resistivity times λ is 29.0 × 10⁻¹⁶ Ω m² in the ab plane and 54.7 along c, with a harmonic mean of 34.4."]}, "run_times": {"this_property": ["r²SCAN single point with band energies, 2 runs (8 atoms, 484 k-points): 23 s (bands at 72 k-points) and 39 s (bands at 160 k-points) on 4 vCPUs (AMD EPYC).", "r²SCAN single point with band energies, 3 runs (8 atoms, 484 k-points): from 13 s (bands at 375 k-points) to 19 s (bands at 320 k-points) on 16 vCPUs (AMD EPYC), summing to 50 s.", "BoltzTraP2, band interpolation and Boltzmann transport, 3 runs (8 atoms, 5 bands): from 6 s (72 irreducible k-points) to 8 s (160 irreducible k-points) on 4 vCPUs (Intel Xeon), summing to 21 s.", "Together these used 19 vCPU-minutes."]}}